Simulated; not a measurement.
{"formula": "NdTe2", "space_group": "P4/nmm", "property": "Seebeck coefficient against doping and temperature", "of": {"carriers": "holes"}, "method": {"name": "Boltzmann equation at a constant relaxation time, on HSE06's bands without spin–orbit coupling, as our own script fitted them to its levels and r²SCAN's", "program": "Our DFT code and BoltzTraP2 26.3.1", "known_error": "In our tests on five undoped semimetals at 300 K, it had the wrong sign in two, and missed the measured coefficients by 8 to 79 μV/K, while it gave another, Fe₂VAl, a false gap of about 1 eV. In later tests with our DFT code on ScAs and WSi₂, whose bands overlap by over 1 eV, it had the right signs, and missed their small coefficients by up to 7 μV/K. Our only test on a doped crystal whose bands overlap by over 0.1 eV in r²SCAN was Cu₃SbSe₄, which is really a semiconductor, and there it missed measured coefficients by up to 370 μV/K. Those tests were with spin–orbit coupling."}, "notes": ["Each mass is that of one parabolic band with as many holes and the same conductivity or Seebeck coefficient. Those are of the holes alone, and count the undoped crystal's own among them. The Seebeck mass is null where no such band was found.", "While one sign of carrier conducts, the coefficient depends on how the relaxation time changes with energy, and not on its length. The second set of values has scattering in proportion to the density of states, which in doped crystals missed measurements by more, nearly always falling short, and sometimes had the wrong sign. Among undoped semimetals it had the measured sign in CoSi, NbP, NbAs, TaAs and ScAs, but on r²SCAN's bands not in Fe₂VAl.", "Doping only moves the Fermi level in the static crystal's bands, which is crude at 10²¹ per cm³. Phonon drag and polarons are left out, and whether the crystal can be so doped or so heated isn't calculated.", "The remaining notes are on the crystal's structure and ground state.", "Nd is calculated as trivalent, with its 4f electrons held in the core, so their moment and levels are left out. Its PAW file is pslibrary's, regenerated with an added f projector that was set by agreement with VASP.", "The ground state's values with spin–orbit coupling are our DFT code's without it, plus the changes that VASP finds in r²SCAN, since our DFT code can't add it with our PAW files that hold 4f electrons in the core."], "caution": "Some of these results are doubtful; see the notes after them.", "values": {"seebeck_coefficient_microvolt_per_K": null}, "structure": {"origin_choice": 2, "cell": {"a": 4.498, "c": 9.087}, "sites": [["Nd", "2c", 0.25, 0.25, 0.2711], ["Te", "2a", 0.75, 0.25, 0], ["Te", "2c", 0.25, 0.25, 0.6305]], "relaxed_in": "r²SCAN+rVV10", "starting_structure": "a calculated one from the Materials Project"}, "ground_state": {"method": "r²SCAN+rVV10", "program": "our DFT code", "energy_above_hull_meV_per_atom": 12, "magnetic_order_without_4f_moments": "none"}, "notes_on_the_results": {"notes": ["The fit to HSE06's levels misses by more than our check allows. The interpolation misses further points by about 18 meV, which is more than our check allows. So the figures are only a guide, and aren't counted as this crystal's values.", "The bands are r²SCAN's, corrected by a fit to HSE06's own levels at 92 k-points. Near the edges the fit misses a point that is left out of it by about 49 meV, on average.", "The bands have an overlap of 4.76 eV, against an overlap of 4.23 eV in r²SCAN. A narrow gap or an overlap can change much with the method, and these results with it. The 4f electrons of Nd are held in the core. That leaves out their moments, which would scatter the carriers, and their levels, which may lie in the gap and trap them.", "Within 0.3 eV of their top, the valence bands have maxima at a point near k = (0.5, 0.5, 0.1) (2 valleys), at a point near k = (0.5, 0.5, 0.25) (2 valleys, 0.01 eV lower) and at M (one valley, 0.01 eV lower). Here k is in the reciprocal axes of the conventional cell. Near the conduction band's bottom the fit misses one of HSE06's own levels by 43 meV. Valleys with a barrier of under 15 meV between them count as one.", "These bands leave out spin–orbit coupling, which our DFT code can't give with the PAW files that we made to hold 4f in the core. It would change the coefficient wherever it splits or moves a band's edge. In VASP's r²SCAN, the bands have an overlap of 4.12 eV with it, and an overlap of 4.24 eV without.", "BoltzTraP2 interpolated the bands from 670 k-points that symmetry leaves distinct, and misses further points in and around the overlap by about 18 meV.", "If the real crystal has a gap, even HSE06 may leave it too narrow or closed, since the structure was relaxed without one, which can move the bonds that set it.", "The undoped crystal's own electrons and holes change the coefficient by 10 μV/K or more up to 10²⁰ per cm³ at 300 K, up to 10²¹ at 600 K and up to 10²¹ at 900 K, and the second set's often at heavier doping and lower temperature too. Those values, of which some even have their sign reversed, hang on the overlap, and on giving electrons and holes the same relaxation time.", "The undoped values hang on the overlap, and the coefficient above all on the assumption that electrons and holes have the same relaxation time. At 300 and 900 K the two sets disagree even in its sign, so the bands alone don't settle it.", "The values without an axis are for grains of all orientations side by side. It can conduct under 5% as well along c as it does at best, so the coefficient there is of little use, and a few carriers of the other sign can set it.", "The highest power factor is sought among the dopings of 10¹⁷ to 10²¹ per cm³ that give the coefficient the carriers' own sign, and leave the Fermi level within 0.5 eV of the overlap. At 600 and 900 K there is no such doping. At 300 K its coefficient is under 100 μV/K in size, so the carriers' own conduction of heat would leave a poor thermoelectric."]}, "run_times": {"this_property": ["Our DFT code, r²SCAN single point, 2 runs (6 atoms): 7 s (75 k-points) and 11 s (486 k-points) on 4 vCPUs (AMD EPYC).", "Our DFT code, r²SCAN single point with band energies, 6 runs (6 atoms): from 9 s (294 k-points, bands at 10 k-points) to 23 s (294 k-points, bands at 154 k-points) on 4 vCPUs (AMD EPYC), summing to 90 s.", "Our DFT code, r²SCAN single point with band energies, 2 runs (6 atoms, 294 k-points): 8 s (bands at 252 k-points) and 11 s (bands at 251 k-points) on 16 vCPUs (AMD EPYC).", "Gaussian-process model of a hybrid's correction to the bands, 5 runs: 1 to 2 s each on 4 vCPUs (AMD EPYC), summing to 8 s.", "Our DFT code, HSE06 single point with band energies, 4 runs (6 atoms, 75 k-points, light settings): from 2.5 min (bands at 15 k-points) to 3.5 min (bands at 25 k-points) on 16 vCPUs (AMD EPYC), summing to 12 min.", "BoltzTraP2, band interpolation and Boltzmann transport (6 atoms, 18 bands, 670 irreducible k-points): 21 s on 4 vCPUs (AMD EPYC).", "BoltzTraP2, band interpolation and search for valleys (6 atoms, 18 bands, 670 irreducible k-points): 13 s on 4 vCPUs (AMD EPYC).", "Together these used 3.4 vCPU-hours."]}}